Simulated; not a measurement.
{"formula": "TiNiRuPt", "space_group": "Pmmm", "property": "Mössbauer parameters", "of": {"nucleus": "99Ru"}, "method": {"name": "r²SCAN", "program": "dft", "known_error": "In our tests its isomer shifts missed 11 measured ones by 0.06 mm/s on average, of a range of 1.9."}, "notes": ["The parameters are for atoms at rest. Velocities are for the γ ray of 89.4 keV. The coupling is eQVzz, for the excited level's tabulated quadrupole moment Q of +231 mb (Stone, IAEA, INDC(NDS)-0833, 2021).", "The hyperfine field rests on the calculated magnetic order, leaves out its orbital and dipolar parts, which can be as large, and isn't given as a value. In our tests on two oxides, with parallel spins, it was 0.9 and 2.9 times the measured one.", "The isomer shift is against Ru metal, from the density at the nucleus by a straight line that is fitted to the measured shifts of 11 sites. Four of those are complex ions, which we calculated in salts of our own choice. We haven't compared this nucleus's calculated couplings with measured ones.", "Spin–orbit coupling is left out, which can move the gradients at and beside Pt. In our tests it moved some heavy elements' by next to nothing, and Bi's in Bi₂Se₃ by over half.", "The gradients are those of the magnetic state, whose order, uneven filling of the orbitals or slight distortion can give a site a gradient or an asymmetry that the structure's symmetry forbids.", "Where the asymmetry is near 1, the signs and Vzz's axis say little."], "caution": "The crystal's structure or ground state is in some doubt; see the notes after the results.", "structure": {"cell": {"a": 3.611, "b": 3.788, "c": 3.947}, "sites": [["Ti", "1a", 0, 0, 0], ["Ni", "1g", 0, 0.5, 0.5], ["Ru", "1f", 0.5, 0.5, 0], ["Pt", "1d", 0.5, 0, 0.5]], "relaxed_in": "r²SCAN", "starting_structure": "a calculated one from the Alexandria database"}, "values": {"sites": {"Ru": {"isomer_shift_mm_per_s": -0.12, "quadrupole_coupling_mm_per_s": -0.42, "Vzz_1e21_V_per_m2": -5.47, "asymmetry": 0.85, "Vzz_axis": "along c", "contact_hyperfine_field_T": null}}}, "ground_state": {"method": "r²SCAN", "program": "dft", "energy_above_hull_meV_per_atom": 50, "magnetic_order": "ferromagnetic", "kind_of_order_is_decided_in_this_method": false}, "notes_on_the_results": {"notes": ["At Ru the calculation gives a contact hyperfine field of −7.0 T, counted as positive along the crystal's net spin moment.", "By Löwdin's projections, Ru's d orbitals hold 7.44 electrons, and dxy + dx²−y² − (dxz + dyz)/2 − dz² is +0.07, with z along the axis of Vzz. These counts move charge from anions to cations, so they compare only between sites with like neighbours, and to about 0.03 electron. A positive imbalance makes Vzz more positive, but uneven p orbitals, which aren't counted, often outweigh it.", "The remaining notes are on the crystal's structure and ground state.", "The magnetic order is undecided, since the lowest states are too close to rank with confidence. DFT often gives a metal weak moments that the real one lacks, so this one's may not be real."]}, "run_times": {"this_property": ["r²SCAN single point with electric field gradients, 2 runs (4 atoms, spin-polarised): 55 s (7,200 k-points) and 3.4 min (18,480 k-points) on 16 vCPUs (AMD EPYC).", "r²SCAN single point (4 atoms, 4,004 k-points, spin-polarised): 57 s on 16 vCPUs (AMD EPYC).", "Together these used 84 vCPU-minutes."]}}